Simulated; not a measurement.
{"formula": "ZrCuGa", "space_group": "Imm2", "property": "electric field gradients and quadrupole couplings", "method": {"name": "r²SCAN", "program": "dft", "known_error": "In our tests on 74 crystals, 83 quadrupole couplings of various elements lay typically 10% from the measured ones, and within 25% four times in five, though small ones can be far off."}, "notes": ["The gradients are for atoms at rest. Vzz is the tensor's principal value of largest size. A coupling is the size of eQVzz/h, for the isotope's tabulated quadrupole moment Q (Stone, IAEA, INDC(NDS)-0833, 2021). A site's number counts its element's sites in the structure's order."], "caution": "Some of these results are doubtful; see the notes after them.", "structure": {"cell": {"a": 4.172, "b": 6.492, "c": 7.252}, "sites": [["Zr", "2a", 0, 0, 0], ["Zr", "2b", 0, 0.5, 0.0459], ["Cu", "4d", 0, 0.21, 0.355], ["Ga", "4d", 0, 0.2717, 0.6867]], "relaxed_in": "r²SCAN", "starting_structure": "a calculated one from the Alexandria database"}, "values": {"sites": {"Zr1": {"Vzz_1e21_V_per_m2": -7.88, "asymmetry": 0.48, "isotope": "91Zr", "quadrupole_coupling_size_MHz": 33.5, "highest_NQR_line_MHz": 9.65}, "Zr2": {"Vzz_1e21_V_per_m2": -8.17, "asymmetry": 0.42, "isotope": "91Zr", "quadrupole_coupling_size_MHz": 34.8, "highest_NQR_line_MHz": 10.1}, "Cu": {"Vzz_1e21_V_per_m2": 2.55, "asymmetry": 0.07, "Vzz_axis": "along b", "isotope": "63Cu", "quadrupole_coupling_size_MHz": 13.6, "highest_NQR_line_MHz": 6.8}, "Ga": {"Vzz_1e21_V_per_m2": 7.81, "asymmetry": 0.05, "isotope": "69Ga", "quadrupole_coupling_size_MHz": 32.3, "highest_NQR_line_MHz": 16.2}}}, "ground_state": {"method": "r²SCAN", "program": "dft", "energy_above_hull_meV_per_atom": 7, "magnetic_order": "none"}, "notes_on_the_results": {"notes": ["Among the atoms of Cu, Vzz lies along 2 different directions.", "By Löwdin's projections, Cu's d orbitals hold 9.65 electrons, and dxy + dx²−y² − (dxz + dyz)/2 − dz² is −0.04, with z along the axis of Vzz. These counts move charge from anions to cations, so they compare only between sites with like neighbours, and to about 0.03 electron. A positive imbalance makes Vzz more positive, but uneven p orbitals, which aren't counted, often outweigh it.", "At Zr1, Zr2 and Ga, a coarser mesh of k-points may change the gradient by up to a quarter, or by 0.04 × 10²¹ V/m² where it is small.", "The remaining notes are on the crystal's structure and ground state.", "The crystal lies 7 meV per atom above another structure of this formula, one built by analogy with a form of ZrAuGa, in space group P-6m2."]}, "run_times": {"this_property": ["r²SCAN single point with electric field gradients, 2 runs (6 atoms): 15 s (2,025 k-points) and 26 s (4,608 k-points) on 16 vCPUs (AMD EPYC).", "r²SCAN single point (6 atoms, 1,008 k-points): 37 s on 4 vCPUs (AMD EPYC).", "Together these used 13 vCPU-minutes."]}}